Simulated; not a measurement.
{"series": "on α-cristobalite SiO₂(101) with 4.9 single silanols per nm²: first SiL₄ binds at O–H and loses L as HL; and in this step H₂O₂ replaces the grafted group's L with OOH, releasing HL", "what_changes": "the ligand L", "about": "These values are gathered from the members' own records, and the series may have further members that aren't given here. A pair of members is compared in the methods that have both. The methods disagree on it if two put it in opposite orders, each by more than any stated margin, and it's otherwise too close to tell if one is within that margin. Signs are counted likewise. A percentage is null where the mean size is within the margin. Agreement between methods doesn't show that they're right.", "quantities": [{"quantity": "the barrier from the lowest earlier minimum on the surface to the saddle, in eV", "methods_and_checks": ["Plane-wave PAW DFT on slabs in VASP 6.6.1, with no zero-point terms. A learned potential proposed the structures, r²SCAN+rVV10 converged them, and any other method is a single point on those. This sort of step missed our check against measurements. Against 4 measured apparent activation energies, of silanes with silica's OH and of water with Al–CH₃, with zero-point terms added, r²SCAN+rVV10 was off by 0.27 eV on average (31% of their mean size), and too low in 2. On the same structures the error was 0.26 eV (30%) in HSE06-D3(BJ), 0.28 eV (33%) in rev-vdW-DF2, 0.48 eV (56%) in RPBE. Of 5 differences over 0.3 eV between those cases, r²SCAN+rVV10 had the right sign in 3, and was off by 0.45 eV (55%) on average. One reference was measured in supercritical CO₂, and one is our slope through two measured rates. No barrier of a metal precursor, or on a nitride, was checked. As a rough test of energies, one molecule's ligand exchanges in r²SCAN+rVV10 released this share of a whole cycle's measured heat, which includes the film's condensation: 72% for Al₂O₃. These checks, and any counts of repeated searches, are from calculations in our DFT code, another code. On our DFT code's structures for 81 cases, VASP's barriers and energies differed from that code's by a mean 0.016 eV in r²SCAN+rVV10 (1.4% of their mean size), by 0.009 eV or less in HSE06-D3(BJ) and RPBE (under 1%), and by 0.031 eV in rev-vdW-DF2 (3%). In the 38 quickest of 64 cases that were repeated whole, r²SCAN+rVV10's values differed by a median 0.013 eV (1%). But three of those searches ended with another path or site, and had values up to fourfold, or 1.5 eV, apart. RPBE has no dispersion term, so can put a state that dispersion binds, as it does a large adsorbed molecule, far too high. The methods' agreement is therefore also counted without it. A value “on a cluster” is a hybrid's on the slab, corrected to the named method on a cluster that is cut from it, and so isn't independent of that hybrid's."], "members": [{"member": "Cl", "r²SCAN+rVV10": 0.86, "CCSD(T) on a cluster": 1.1, "HSE06-D3(BJ)": 0.95, "rev-vdW-DF2": 0.79, "RPBE": 1.14, "ωB97M-V on a cluster": 1.03}, {"member": "OEt", "note": "Its own record lists a doubt.", "r²SCAN+rVV10": 1.14, "CCSD(T) on a cluster": 1.3, "HSE06-D3(BJ)": 1.22, "rev-vdW-DF2": 1.08, "RPBE": 1.42, "ωB97M-V on a cluster": 1.26}], "agreement": {"margin": 0.03, "all methods but CCSD(T) on a cluster and RPBE and ωB97M-V on a cluster": {"on_each_member's_sign": {"agree": 2, "disagree": 0}, "on_each_pair's_order": {"agree": 1, "disagree": 0}}, "all methods": {"on_each_member's_sign": {"agree": 2, "disagree": 0}, "on_each_pair's_order": {"agree": 1, "disagree": 0}}, "HSE06-D3(BJ) against r²SCAN+rVV10": {"on_each_member's_sign": {"agree": 2, "disagree": 0}, "on_each_pair's_order": {"agree": 1, "disagree": 0}, "mean_difference": 0.085, "mean_absolute_difference_as_percent_of_the_mean_size": 8.5, "mean_absolute_difference_in_changes_between_members_as_percent_of_their_mean_size": 3.6}, "rev-vdW-DF2 against r²SCAN+rVV10": {"on_each_member's_sign": {"agree": 2, "disagree": 0}, "on_each_pair's_order": {"agree": 1, "disagree": 0}, "mean_difference": -0.065, "mean_absolute_difference_as_percent_of_the_mean_size": 6.5, "mean_absolute_difference_in_changes_between_members_as_percent_of_their_mean_size": 3.6}, "CCSD(T) on a cluster against r²SCAN+rVV10": {"on_each_member's_sign": {"agree": 2, "disagree": 0}, "on_each_pair's_order": {"agree": 1, "disagree": 0}, "mean_difference": 0.2, "mean_absolute_difference_as_percent_of_the_mean_size": 20.0, "mean_absolute_difference_in_changes_between_members_as_percent_of_their_mean_size": 28.6}, "RPBE against r²SCAN+rVV10": {"on_each_member's_sign": {"agree": 2, "disagree": 0}, "on_each_pair's_order": {"agree": 1, "disagree": 0}, "mean_difference": 0.28, "mean_absolute_difference_as_percent_of_the_mean_size": 28.0, "mean_absolute_difference_in_changes_between_members_as_percent_of_their_mean_size": 0.0}, "ωB97M-V on a cluster against r²SCAN+rVV10": {"on_each_member's_sign": {"agree": 2, "disagree": 0}, "on_each_pair's_order": {"agree": 1, "disagree": 0}, "mean_difference": 0.145, "mean_absolute_difference_as_percent_of_the_mean_size": 14.5, "mean_absolute_difference_in_changes_between_members_as_percent_of_their_mean_size": 17.9}}}, {"quantity": "the largest rise on the whole way from the reactants to the products, any desorption included, in eV", "methods_and_checks": ["Plane-wave PAW DFT on slabs in VASP 6.6.1, with no zero-point terms. A learned potential proposed the structures, r²SCAN+rVV10 converged them, and any other method is a single point on those. This sort of step missed our check against measurements. Against 4 measured apparent activation energies, of silanes with silica's OH and of water with Al–CH₃, with zero-point terms added, r²SCAN+rVV10 was off by 0.27 eV on average (31% of their mean size), and too low in 2. On the same structures the error was 0.26 eV (30%) in HSE06-D3(BJ), 0.28 eV (33%) in rev-vdW-DF2, 0.48 eV (56%) in RPBE. Of 5 differences over 0.3 eV between those cases, r²SCAN+rVV10 had the right sign in 3, and was off by 0.45 eV (55%) on average. One reference was measured in supercritical CO₂, and one is our slope through two measured rates. No barrier of a metal precursor, or on a nitride, was checked. As a rough test of energies, one molecule's ligand exchanges in r²SCAN+rVV10 released this share of a whole cycle's measured heat, which includes the film's condensation: 72% for Al₂O₃. These checks, and any counts of repeated searches, are from calculations in our DFT code, another code. On our DFT code's structures for 81 cases, VASP's barriers and energies differed from that code's by a mean 0.016 eV in r²SCAN+rVV10 (1.4% of their mean size), by 0.009 eV or less in HSE06-D3(BJ) and RPBE (under 1%), and by 0.031 eV in rev-vdW-DF2 (3%). In the 38 quickest of 64 cases that were repeated whole, r²SCAN+rVV10's values differed by a median 0.013 eV (1%). But three of those searches ended with another path or site, and had values up to fourfold, or 1.5 eV, apart. RPBE has no dispersion term, so can put a state that dispersion binds, as it does a large adsorbed molecule, far too high. The methods' agreement is therefore also counted without it. A value “on a cluster” is a hybrid's on the slab, corrected to the named method on a cluster that is cut from it, and so isn't independent of that hybrid's."], "members": [{"member": "Cl", "r²SCAN+rVV10": 0.86, "CCSD(T) on a cluster": 1.1, "HSE06-D3(BJ)": 0.95, "rev-vdW-DF2": 0.79, "RPBE": 1.14, "ωB97M-V on a cluster": 1.03}, {"member": "OEt", "note": "Its own record lists a doubt.", "r²SCAN+rVV10": 1.17, "CCSD(T) on a cluster": 1.3, "HSE06-D3(BJ)": 1.22, "rev-vdW-DF2": 1.11, "RPBE": 1.42, "ωB97M-V on a cluster": 1.26}], "agreement": {"margin": 0.03, "all methods but CCSD(T) on a cluster and RPBE and ωB97M-V on a cluster": {"on_each_member's_sign": {"agree": 2, "disagree": 0}, "on_each_pair's_order": {"agree": 1, "disagree": 0}}, "all methods": {"on_each_member's_sign": {"agree": 2, "disagree": 0}, "on_each_pair's_order": {"agree": 1, "disagree": 0}}, "HSE06-D3(BJ) against r²SCAN+rVV10": {"on_each_member's_sign": {"agree": 2, "disagree": 0}, "on_each_pair's_order": {"agree": 1, "disagree": 0}, "mean_difference": 0.07, "mean_absolute_difference_as_percent_of_the_mean_size": 6.9, "mean_absolute_difference_in_changes_between_members_as_percent_of_their_mean_size": 12.9}, "rev-vdW-DF2 against r²SCAN+rVV10": {"on_each_member's_sign": {"agree": 2, "disagree": 0}, "on_each_pair's_order": {"agree": 1, "disagree": 0}, "mean_difference": -0.065, "mean_absolute_difference_as_percent_of_the_mean_size": 6.4, "mean_absolute_difference_in_changes_between_members_as_percent_of_their_mean_size": 3.2}, "CCSD(T) on a cluster against r²SCAN+rVV10": {"on_each_member's_sign": {"agree": 2, "disagree": 0}, "on_each_pair's_order": {"agree": 1, "disagree": 0}, "mean_difference": 0.185, "mean_absolute_difference_as_percent_of_the_mean_size": 18.2, "mean_absolute_difference_in_changes_between_members_as_percent_of_their_mean_size": 35.5}, "RPBE against r²SCAN+rVV10": {"on_each_member's_sign": {"agree": 2, "disagree": 0}, "on_each_pair's_order": {"agree": 1, "disagree": 0}, "mean_difference": 0.265, "mean_absolute_difference_as_percent_of_the_mean_size": 26.1, "mean_absolute_difference_in_changes_between_members_as_percent_of_their_mean_size": 9.7}, "ωB97M-V on a cluster against r²SCAN+rVV10": {"on_each_member's_sign": {"agree": 2, "disagree": 0}, "on_each_pair's_order": {"agree": 1, "disagree": 0}, "mean_difference": 0.13, "mean_absolute_difference_as_percent_of_the_mean_size": 12.8, "mean_absolute_difference_in_changes_between_members_as_percent_of_their_mean_size": 25.8}}}, {"quantity": "the saddle's energy from the gas, in eV", "methods_and_checks": ["Plane-wave PAW DFT on slabs in VASP 6.6.1, with no zero-point terms. A learned potential proposed the structures, r²SCAN+rVV10 converged them, and any other method is a single point on those. This sort of step missed our check against measurements. Against 4 measured apparent activation energies, of silanes with silica's OH and of water with Al–CH₃, with zero-point terms added, r²SCAN+rVV10 was off by 0.27 eV on average (31% of their mean size), and too low in 2. On the same structures the error was 0.26 eV (30%) in HSE06-D3(BJ), 0.28 eV (33%) in rev-vdW-DF2, 0.48 eV (56%) in RPBE. Of 5 differences over 0.3 eV between those cases, r²SCAN+rVV10 had the right sign in 3, and was off by 0.45 eV (55%) on average. One reference was measured in supercritical CO₂, and one is our slope through two measured rates. No barrier of a metal precursor, or on a nitride, was checked. As a rough test of energies, one molecule's ligand exchanges in r²SCAN+rVV10 released this share of a whole cycle's measured heat, which includes the film's condensation: 72% for Al₂O₃. These checks, and any counts of repeated searches, are from calculations in our DFT code, another code. On our DFT code's structures for 81 cases, VASP's barriers and energies differed from that code's by a mean 0.016 eV in r²SCAN+rVV10 (1.4% of their mean size), by 0.009 eV or less in HSE06-D3(BJ) and RPBE (under 1%), and by 0.031 eV in rev-vdW-DF2 (3%). In the 38 quickest of 64 cases that were repeated whole, r²SCAN+rVV10's values differed by a median 0.013 eV (1%). But three of those searches ended with another path or site, and had values up to fourfold, or 1.5 eV, apart. RPBE has no dispersion term, so can put a state that dispersion binds, as it does a large adsorbed molecule, far too high. The methods' agreement is therefore also counted without it. A value “on a cluster” is a hybrid's on the slab, corrected to the named method on a cluster that is cut from it, and so isn't independent of that hybrid's."], "members": [{"member": "Cl", "r²SCAN+rVV10": 0.15, "CCSD(T) on a cluster": 0.51, "HSE06-D3(BJ)": 0.34, "rev-vdW-DF2": 0.17, "RPBE": 1.03, "ωB97M-V on a cluster": 0.43}, {"member": "OEt", "note": "Its own record lists a doubt.", "r²SCAN+rVV10": 0.39, "CCSD(T) on a cluster": 0.67, "HSE06-D3(BJ)": 0.6, "rev-vdW-DF2": 0.44, "RPBE": 1.32, "ωB97M-V on a cluster": 0.62}], "agreement": {"margin": 0.03, "all methods but CCSD(T) on a cluster and RPBE and ωB97M-V on a cluster": {"on_each_member's_sign": {"agree": 2, "disagree": 0}, "on_each_pair's_order": {"agree": 1, "disagree": 0}}, "all methods": {"on_each_member's_sign": {"agree": 2, "disagree": 0}, "on_each_pair's_order": {"agree": 1, "disagree": 0}}, "HSE06-D3(BJ) against r²SCAN+rVV10": {"on_each_member's_sign": {"agree": 2, "disagree": 0}, "on_each_pair's_order": {"agree": 1, "disagree": 0}, "mean_difference": 0.2, "mean_absolute_difference_as_percent_of_the_mean_size": 74.1, "mean_absolute_difference_in_changes_between_members_as_percent_of_their_mean_size": 8.3}, "rev-vdW-DF2 against r²SCAN+rVV10": {"on_each_member's_sign": {"agree": 2, "disagree": 0}, "on_each_pair's_order": {"agree": 1, "disagree": 0}, "mean_difference": 0.035, "mean_absolute_difference_as_percent_of_the_mean_size": 13.0, "mean_absolute_difference_in_changes_between_members_as_percent_of_their_mean_size": 12.5}, "CCSD(T) on a cluster against r²SCAN+rVV10": {"on_each_member's_sign": {"agree": 2, "disagree": 0}, "on_each_pair's_order": {"agree": 1, "disagree": 0}, "mean_difference": 0.32, "mean_absolute_difference_as_percent_of_the_mean_size": 118.5, "mean_absolute_difference_in_changes_between_members_as_percent_of_their_mean_size": 33.3}, "RPBE against r²SCAN+rVV10": {"on_each_member's_sign": {"agree": 2, "disagree": 0}, "on_each_pair's_order": {"agree": 1, "disagree": 0}, "mean_difference": 0.905, "mean_absolute_difference_as_percent_of_the_mean_size": 335.2, "mean_absolute_difference_in_changes_between_members_as_percent_of_their_mean_size": 20.8}, "ωB97M-V on a cluster against r²SCAN+rVV10": {"on_each_member's_sign": {"agree": 2, "disagree": 0}, "on_each_pair's_order": {"agree": 1, "disagree": 0}, "mean_difference": 0.255, "mean_absolute_difference_as_percent_of_the_mean_size": 94.4, "mean_absolute_difference_in_changes_between_members_as_percent_of_their_mean_size": 20.8}}}, {"quantity": "the adsorption energy, in eV", "methods_and_checks": ["Plane-wave PAW DFT on slabs in VASP 6.6.1, with no zero-point terms. A learned potential proposed the structures, r²SCAN+rVV10 converged them, and any other method is a single point on those. This sort of step missed our check against measurements. Against 4 measured apparent activation energies, of silanes with silica's OH and of water with Al–CH₃, with zero-point terms added, r²SCAN+rVV10 was off by 0.27 eV on average (31% of their mean size), and too low in 2. On the same structures the error was 0.26 eV (30%) in HSE06-D3(BJ), 0.28 eV (33%) in rev-vdW-DF2, 0.48 eV (56%) in RPBE. Of 5 differences over 0.3 eV between those cases, r²SCAN+rVV10 had the right sign in 3, and was off by 0.45 eV (55%) on average. One reference was measured in supercritical CO₂, and one is our slope through two measured rates. No barrier of a metal precursor, or on a nitride, was checked. As a rough test of energies, one molecule's ligand exchanges in r²SCAN+rVV10 released this share of a whole cycle's measured heat, which includes the film's condensation: 72% for Al₂O₃. These checks, and any counts of repeated searches, are from calculations in our DFT code, another code. On our DFT code's structures for 81 cases, VASP's barriers and energies differed from that code's by a mean 0.016 eV in r²SCAN+rVV10 (1.4% of their mean size), by 0.009 eV or less in HSE06-D3(BJ) and RPBE (under 1%), and by 0.031 eV in rev-vdW-DF2 (3%). In the 38 quickest of 64 cases that were repeated whole, r²SCAN+rVV10's values differed by a median 0.013 eV (1%). But three of those searches ended with another path or site, and had values up to fourfold, or 1.5 eV, apart. RPBE has no dispersion term, so can put a state that dispersion binds, as it does a large adsorbed molecule, far too high. The methods' agreement is therefore also counted without it. A value “on a cluster” is a hybrid's on the slab, corrected to the named method on a cluster that is cut from it, and so isn't independent of that hybrid's."], "members": [{"member": "Cl", "r²SCAN+rVV10": -0.71, "CCSD(T) on a cluster": -0.59, "HSE06-D3(BJ)": -0.61, "rev-vdW-DF2": -0.62, "RPBE": -0.11, "ωB97M-V on a cluster": -0.6}, {"member": "OEt", "note": "Its own record lists a doubt.", "r²SCAN+rVV10": -0.75, "CCSD(T) on a cluster": -0.63, "HSE06-D3(BJ)": -0.62, "rev-vdW-DF2": -0.65, "RPBE": -0.1, "ωB97M-V on a cluster": -0.64}], "agreement": {"margin": 0.03, "all methods but CCSD(T) on a cluster and RPBE and ωB97M-V on a cluster": {"on_each_member's_sign": {"agree": 2, "disagree": 0}, "on_each_pair's_order": {"agree": 0, "disagree": 0, "too_close_to_tell": 1}}, "all methods": {"on_each_member's_sign": {"agree": 2, "disagree": 0}, "on_each_pair's_order": {"agree": 0, "disagree": 0, "too_close_to_tell": 1}}, "HSE06-D3(BJ) against r²SCAN+rVV10": {"on_each_member's_sign": {"agree": 2, "disagree": 0}, "on_each_pair's_order": {"agree": 0, "disagree": 0, "too_close_to_tell": 1}, "mean_difference": 0.115, "mean_absolute_difference_as_percent_of_the_mean_size": 15.8, "mean_absolute_difference_in_changes_between_members_as_percent_of_their_mean_size": 75.0}, "rev-vdW-DF2 against r²SCAN+rVV10": {"on_each_member's_sign": {"agree": 2, "disagree": 0}, "on_each_pair's_order": {"agree": 0, "disagree": 0, "too_close_to_tell": 1}, "mean_difference": 0.095, "mean_absolute_difference_as_percent_of_the_mean_size": 13.0, "mean_absolute_difference_in_changes_between_members_as_percent_of_their_mean_size": 25.0}, "CCSD(T) on a cluster against r²SCAN+rVV10": {"on_each_member's_sign": {"agree": 2, "disagree": 0}, "on_each_pair's_order": {"agree": 1, "disagree": 0}, "mean_difference": 0.12, "mean_absolute_difference_as_percent_of_the_mean_size": 16.4, "mean_absolute_difference_in_changes_between_members_as_percent_of_their_mean_size": 0.0}, "RPBE against r²SCAN+rVV10": {"on_each_member's_sign": {"agree": 2, "disagree": 0}, "on_each_pair's_order": {"agree": 0, "disagree": 0, "too_close_to_tell": 1}, "mean_difference": 0.625, "mean_absolute_difference_as_percent_of_the_mean_size": 85.6, "mean_absolute_difference_in_changes_between_members_as_percent_of_their_mean_size": 125.0}, "ωB97M-V on a cluster against r²SCAN+rVV10": {"on_each_member's_sign": {"agree": 2, "disagree": 0}, "on_each_pair's_order": {"agree": 1, "disagree": 0}, "mean_difference": 0.11, "mean_absolute_difference_as_percent_of_the_mean_size": 15.1, "mean_absolute_difference_in_changes_between_members_as_percent_of_their_mean_size": 0.0}}}, {"quantity": "the reaction energy, in eV", "methods_and_checks": ["Plane-wave PAW DFT on slabs in VASP 6.6.1, with no zero-point terms. A learned potential proposed the structures, r²SCAN+rVV10 converged them, and any other method is a single point on those. This sort of step missed our check against measurements. Against 4 measured apparent activation energies, of silanes with silica's OH and of water with Al–CH₃, with zero-point terms added, r²SCAN+rVV10 was off by 0.27 eV on average (31% of their mean size), and too low in 2. On the same structures the error was 0.26 eV (30%) in HSE06-D3(BJ), 0.28 eV (33%) in rev-vdW-DF2, 0.48 eV (56%) in RPBE. Of 5 differences over 0.3 eV between those cases, r²SCAN+rVV10 had the right sign in 3, and was off by 0.45 eV (55%) on average. One reference was measured in supercritical CO₂, and one is our slope through two measured rates. No barrier of a metal precursor, or on a nitride, was checked. As a rough test of energies, one molecule's ligand exchanges in r²SCAN+rVV10 released this share of a whole cycle's measured heat, which includes the film's condensation: 72% for Al₂O₃. These checks, and any counts of repeated searches, are from calculations in our DFT code, another code. On our DFT code's structures for 81 cases, VASP's barriers and energies differed from that code's by a mean 0.016 eV in r²SCAN+rVV10 (1.4% of their mean size), by 0.009 eV or less in HSE06-D3(BJ) and RPBE (under 1%), and by 0.031 eV in rev-vdW-DF2 (3%). In the 38 quickest of 64 cases that were repeated whole, r²SCAN+rVV10's values differed by a median 0.013 eV (1%). But three of those searches ended with another path or site, and had values up to fourfold, or 1.5 eV, apart. RPBE has no dispersion term, so can put a state that dispersion binds, as it does a large adsorbed molecule, far too high. The methods' agreement is therefore also counted without it. A value “on a cluster” is a hybrid's on the slab, corrected to the named method on a cluster that is cut from it, and so isn't independent of that hybrid's."], "members": [{"member": "Cl", "r²SCAN+rVV10": -0.37, "HSE06-D3(BJ)": -0.23, "rev-vdW-DF2": -0.31, "RPBE": -0.11}, {"member": "OEt", "note": "Its own record lists a doubt.", "r²SCAN+rVV10": 0.1, "HSE06-D3(BJ)": 0.16, "rev-vdW-DF2": 0.1, "RPBE": -0.06}], "agreement": {"margin": 0.03, "all methods but RPBE": {"on_each_member's_sign": {"agree": 2, "disagree": 0}, "on_each_pair's_order": {"agree": 1, "disagree": 0}}, "all methods": {"on_each_member's_sign": {"agree": 1, "disagree": 1}, "on_each_pair's_order": {"agree": 1, "disagree": 0}}, "HSE06-D3(BJ) against r²SCAN+rVV10": {"on_each_member's_sign": {"agree": 2, "disagree": 0}, "on_each_pair's_order": {"agree": 1, "disagree": 0}, "mean_difference": 0.1, "mean_absolute_difference_as_percent_of_the_mean_size": 42.6, "mean_absolute_difference_in_changes_between_members_as_percent_of_their_mean_size": 17.0}, "rev-vdW-DF2 against r²SCAN+rVV10": {"on_each_member's_sign": {"agree": 2, "disagree": 0}, "on_each_pair's_order": {"agree": 1, "disagree": 0}, "mean_difference": 0.03, "mean_absolute_difference_as_percent_of_the_mean_size": 12.8, "mean_absolute_difference_in_changes_between_members_as_percent_of_their_mean_size": 12.8}, "RPBE against r²SCAN+rVV10": {"on_each_member's_sign": {"agree": 1, "disagree": 1}, "on_each_pair's_order": {"agree": 1, "disagree": 0}, "mean_difference": 0.05, "mean_absolute_difference_as_percent_of_the_mean_size": 89.4, "mean_absolute_difference_in_changes_between_members_as_percent_of_their_mean_size": 89.4}}}]}